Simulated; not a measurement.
{"formula": "Ti2Ni4Al3", "space_group": "P-3m1", "property": "orbital make-up of the electronic states", "method": {"name": "r²SCAN, with Löwdin's projections of the states", "program": "our DFT code", "known_error": "In our tests on 61 crystals, our DFT code and VASP agreed within 0.05 eV on a centre and 1 point on a share nine times in ten, but another choice of orbitals often changes a share by 10 to 60% of itself, and typically moves a centre by 0.1 eV, or by 0.3 for an early metal's d and 0.7 for a metal's p."}, "notes": ["Our DFT code projects the states on free atoms' orbitals, made orthogonal by Löwdin's method, and our own script averages over energy, so counts and shares are approximate.", "A shell's centre is the mean energy of the middle 80% of its filled states, over all its element's atoms, and its marks are the means around their 10% and 90% points. Its count includes its share of the bonds, so a formally empty shell has one too.", "Energies are from the Fermi level, and states are counted down to −12 eV, or −17 for Ti 3d and Al 3p. A shell may have gaps between its marks, so its centre is a mean and needn't be a level. Weight in a distant band can pull a mark far out, and the centre too.", "Densities of states are of both spins, and are converged to about 5%, except beside narrow peaks and in dips. Those at the Fermi level are averaged over about 0.1 eV, so beside a steep edge they take in its tail.", "The rest of the states lies in shells that aren't named, such as most elements' outer s, or in no orbital, as between the atoms. Most metals' empty p shells aren't projected on, so their neighbours' counts and shares take in part of that weight."], "values": {"filled_shells": {"Ti 3d": {"electrons_per_atom": 2.9, "centre_eV": -2.49, "lower_mark_eV": -5.1, "upper_mark_eV": -0.3}, "Ni 3d": {"electrons_per_atom": 8.9, "centre_eV": -2.43, "lower_mark_eV": -3.7, "upper_mark_eV": -1.0}, "Al 3p": {"electrons_per_atom": 2.6, "centre_eV": -3.88, "lower_mark_eV": -7.2, "upper_mark_eV": -1.0}}, "states_at_the_fermi_level_per_eV_per_atom": 0.62, "mean_states_per_eV_per_atom_in_ranges_from_the_fermi_level": {"−1.5 to 0 eV": 0.66, "−0.3 to 0 eV": 0.62, "0 to 0.3 eV": 0.71, "0 to 1.5 eV": 0.76}, "shares_at_the_fermi_level_percent": {"Ni 3d": 41, "Ti 3d": 40, "Al 3p": 11, "the rest": 8}, "states_at_the_fermi_level_per_eV_per_atom_of_its_element": {"Ti 3d": 1.11, "Ni 3d": 0.57, "Al 3p": 0.2}}, "structure": {"cell": {"a": 4.141, "c": 7.809}, "sites": [["Ti", "2d", "1/3", "2/3", 0.2133], ["Ni", "2c", 0, 0, 0.3462], ["Ni", "2d", "1/3", "2/3", 0.9014], ["Al", "1a", 0, 0, 0], ["Al", "2d", "1/3", "2/3", 0.5798]], "relaxed_in": "r²SCAN", "starting_structure": "a calculated one from the Alexandria database"}, "ground_state": {"method": "r²SCAN", "program": "our DFT code", "energy_above_hull_meV_per_atom": 91, "magnetic_order": "none"}, "notes_on_the_results": {"notes": ["Within 1.5 eV of the Fermi level the density of states, per eV and atom and averaged over about 0.1 eV, is highest (1.19) at +1.15 eV. Within 1.5 eV of the Fermi level it is lowest (0.37) at the lower end of that range."]}, "run_times": {"this_property": ["Our DFT code, r²SCAN single point with density of states (9 atoms, 500 k-points, 2,916-point k-mesh for the density of states): 14 s on 16 vCPUs (AMD EPYC)."]}}